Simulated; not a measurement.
{"formula": "Y2ScIn", "space_group": "P4/mmm", "property": "magnetic moments under pressure", "method": {"name": "r²SCAN, from cells of slightly less and more volume with the shape and atoms relaxed, at 0 K", "program": "dft", "known_error": "In our tests of r²SCAN on three strongly magnetic metals, the net moment's fall with pressure was within 12% of the measured one in two of them, but three times too small in YFe₂, and in 29 crystals whose d ln m/d ln V was 1 or more, another meta-GGA found no magnetic order in half, and typically differed by a factor of two in the rest."}, "notes": ["The remaining notes are on the crystal's structure and ground state.", "r²SCAN can give a metal moments that are too large, or that the real one lacks, and can choose the wrong order."], "caution": "The crystal's structure or ground state is in some doubt; see the notes after the results.", "values": {"log_moment_slope_with_log_volume": 0.47, "hydrostatic_bulk_modulus_GPa": 52.6}, "structure": {"cell": {"a": 4.811, "c": 4.688}, "sites": [["Y", "2e", 0, 0.5, 0.5], ["Sc", "1a", 0, 0, 0], ["In", "1c", 0.5, 0.5, 0]], "relaxed_in": "r²SCAN", "starting_structure": "a calculated one from the Alexandria database"}, "ground_state": {"method": "r²SCAN", "program": "dft", "energy_above_hull_meV_per_atom": 42, "magnetic_order": "ferromagnetic", "kind_of_order_is_decided_in_this_method": false}, "notes_on_the_results": {"notes": ["With 2% less and more volume (steps of 0.02 in ln V), and the shape and atoms relaxed, in the same magnetic order, the pressure changes by +1.09 and −1.01 GPa, which is a bulk modulus of 52.6 GPa. Each 1% of volume changes a by 0.37% and c by 0.27%.", "The integral of the spin density's size, which is 0.51 μB per atom, changes by −0.97% when squeezed and by +0.90% when stretched, so d ln m/d ln V is 0.47. The net moment changes by −0.014 and +0.013 μB per formula unit.", "The remaining notes are on the crystal's structure and ground state.", "The magnetic order is undecided, since the lowest states are too close to rank with confidence."]}, "run_times": {"this_property": ["r²SCAN relaxation in a fixed cell, 5 runs (4 atoms, 1,936 k-points, spin-polarised, 1 step): 11 to 23 s each on 16 vCPUs (Intel Xeon), summing to 86 s."]}}